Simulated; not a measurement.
{"formula": "LaY6Te8", "space_group": "Fm-3m", "property": "Bader charges", "method": {"name": "r²SCAN+rVV10, with Bader's analysis of the density", "program": "our DFT code", "known_error": "In our tests on over 100 crystals, our DFT code's and VASP's mean charges of an element differed by 0.01 e in the median, and by about 0.3 e at most, in perchlorates, where our DFT code's match a calculation with all the electrons."}, "notes": ["Sites are numbered by element in the order of the structure's list, and are given only where an element's atoms differ by 0.05 e or more.", "A Bader charge is not an oxidation state: in a salt it's usually smaller, and in an alloy it also counts how the atoms share the space.", "Our own script averages the atoms' charges, and gives any maximum of the density on a bond between two like atoms of a non-metal or metalloid to those atoms.", "Electrons between the atoms, as in an electride, count as an atom's unless the density has a maximum there.", "The values leave out spin–orbit coupling."], "values": {"mean_charges_e": {"La": 1.54, "Y": 1.69, "Te": -1.46}, "charges_of_unlike_sites_e": {"Te1": -1.6, "Te2": -1.42}, "mean_basin_volumes_Å3": {"La": 23.7, "Y": 17.1, "Te": 42.0}}, "structure": {"cell": {"a": 12.274}, "sites": [["La", "4a", 0, 0, 0], ["Y", "24d", 0, 0.25, 0.25], ["Te", "8c", 0.25, 0.25, 0.25], ["Te", "24e", 0.2633, 0, 0]], "relaxed_in": "r²SCAN+rVV10", "starting_structure": "a calculated one from the Alexandria database"}, "ground_state": {"method": "r²SCAN+rVV10", "program": "our DFT code", "energy_above_hull_meV_per_atom": 31, "magnetic_order": "none"}, "run_times": {"this_property": ["Our DFT code, r²SCAN+rVV10 single point with Bader charges (15 atoms, 6×6×6 k-mesh): 32 s on 4 vCPUs (AMD EPYC)."]}}